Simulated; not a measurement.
{"formula": "Ca3Ir2Zn9", "space_group": "Immm", "property": "optical response and colour of a metal", "method": {"name": "r²SCAN", "program": "dft", "known_error": "In our tests on 21 metals, its reflectance near 633 nm missed the measured one by 4 percentage points in the median, but by 19 to 28 in copper, TiN and AuAl₂, and in an earlier test by 38 in VN."}, "notes": ["The spectrum is that of independent particles, without local fields or spin–orbit coupling. The free electrons' damping isn't calculated, but taken as 0.1 eV. The transitions between bands are smeared by 0.1 eV, and their lifetimes, which would smooth peaks and dips, are left out.", "A reflectance is a flat surface's at normal incidence, and the colour is that of its mirror reflection in daylight. They and ε are means over polarisations. The film is free-standing and has that mean ε, and the sunlight is AM1.5G. The sphere is far smaller than the wavelength, and a value for a range is a mean over photon energy.", "The lowest plasmon is taken as the first energy at which ε₁ rises through zero with an ε₂ under 2, or under 5 if that zero is sharp. The strongest peak of energy loss can lie far higher. Over 8 eV ε₁ often grazes zero, so the plasmon can be many eV wide, and another zero could have counted. Its energy hasn't been tested against measurement."], "structure": {"cell": {"a": 4.245, "b": 9.112, "c": 12.85}, "sites": [["Ca", "2a", 0, 0, 0], ["Ca", "4i", 0, 0, 0.3045], ["Ir", "4h", 0, 0.1841, 0.5], ["Zn", "2d", 0.5, 0, 0.5], ["Zn", "8l", 0, 0.2791, 0.1195], ["Zn", "8l", 0, 0.3554, 0.3385]], "relaxed_in": "r²SCAN", "starting_structure": "a calculated one from the Open Quantum Materials Database"}, "values": {"unscreened_plasma_energy_of_free_electrons_eV": 3.78, "least_unscreened_plasma_energy_over_polarisations_eV": 2.77, "polarisation_of_plasmon_and_onset": "along a", "lowest_plasmon_eV": 13.27, "interband_onset_eV": null, "reflectance_percent": {"450 nm": 54, "550 nm": 61, "633 nm": 66, "650 nm": 66}, "permittivity_at_633_nm": {"ε1": -10, "ε2": 16}, "interband_ε2": {"0.5 eV": 105, "0.75 eV": 66, "1 eV": 45, "1.25 eV": 30, "1.5 eV": 19, "2 eV": 15, "3 eV": 8.7, "5 eV": 4.6}, "plasmonic_quality_−ε1/ε2_at_633_nm": 0.65, "colour_CIELAB": {"L*": 83, "a*": -1, "b*": 6, "C*": 6}, "sunlight_absorbed_by_an_opaque_piece_percent": 33, "daylight_through_a_10_nm_film_percent": 30, "width_of_hyperbolic_range_eV": 0.0, "absorption_of_a_small_sphere_in_water_um2_per_um3": {"400 to 700 nm": 23, "700 to 1350 nm": 4.4}, "mean_interband_ε2_from_800_to_2500_nm": 48}, "ground_state": {"method": "r²SCAN", "program": "dft", "energy_above_hull_meV_per_atom": 35, "magnetic_order": "none"}, "notes_on_the_results": {"notes": ["The free electrons' plasma energy is 3.78 eV (4.9 along a, 2.8 along b and 3.3 along c). The plasmon is given for light polarised along a, where the crystal conducts best. That polarisation's ε₁ first rises through zero at 4.90 eV, but with an ε₂ of 3.9 that is too damped to count as a plasmon. With such a loss a zero counts only if its width is under a fifth of its energy, and this one's width is 2.89 eV. The lowest zero that is sharp, or has little loss, is the plasmon at 13.27 eV.", "For light polarised along a, the ε₂ of the transitions between bands is already over 1 at 0.3 eV, the lowest energy that is looked at, so no onset is given. A clear window, in which it stays under 1 just above the plasmon, is looked for only where the plasmon lies under 5 eV.", "At 633 nm, depending on the polarisation, it reflects 71% along a, 62% along b and 65% along c, a contrast of 9 points.", "The absorption of a small sphere of it in water has no strong, clear peak between 0.5 and 5 eV, but rises to 79 μm² per μm³ by 5 eV. The sphere's plasmon needs ε₁ near −3.5 and a small ε₂.", "From 4.91 eV to 5.34 eV, ε₁ is negative for one polarisation and positive for another, and that is the widest of several such stretches. But to count as hyperbolic it has to be larger in size than ε₂ in both, and no such range is 0.05 eV wide. Within that stretch it comes nearest at 5.12 eV, where ε is 0.34 + 4.6i along a, −1.2 + 4.6i along b and −0.28 + 5.2i along c."]}, "run_times": {"this_property": ["r²SCAN single point with independent-particle optics (14 atoms, 288 k-points, 144-point k-mesh for the optics, 186 bands, k·p interpolation between the k-points): 3.2 min on 4 vCPUs (AMD EPYC)."]}}